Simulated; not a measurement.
{"material": "amorphous Ta₀.₈Ba₀.₂O₂.₂ on 4H-SiC", "family": "amorphous insulators on GaN and silicon carbide", "design": {"channel": "4H-SiC", "host": "Ta", "guest": "Ba", "share": 0.2, "nitrogen": 0}, "what": "one periodic stack of amorphous Ta₀.₈Ba₀.₂O₂.₂ and 4H-SiC(0001), with two interfaces", "formula": "Ba6Ta24C120H24O78Si120", "method": "Quenched from the melt with the learned potential PET-MAD, and partly relaxed in r²SCAN with the channel's inner planes held. The barriers use this stack's line-up, HSE06 edges for the channel, and dielectric-dependent PBE0 edges for the vibrating glass. The channel is two mirrored halves, whose backs are capped with hydrogen and face each other across a gap.", "check_against_measurements": {"summary": "Barriers for holes were compared with 18 photoemission values from three groups, mostly of simple oxides on GaN. A change of insulator within one group's values was 0.63 eV off, against 1.03 eV for predicting no change, but among the metal oxides alone it was hardly better than predicting no change. Barriers for electrons failed the same check (1.6 eV off, no better than no change), and oxynitrides, the interface's own dipole and the other properties are unchecked.", "properties": {"barrier for holes": {"bar": "missed, with an error in a change of 0.63 eV, where 0.5 was allowed and predicting no change gives 1.03", "least_change_taken_as_resolved": "0.65 eV"}}, "failed": {"barrier for electrons": "an error in a change of 1.63 eV, against a bar of 0.50 and 1.60 for predicting no change"}}, "known_limit": "Against 12 measured cases on GaN and SiC, ten of this method's conduction edges were within about 0.8 eV, as often high as low. MgO's was about 3 eV too low, and that of an oxide of Al and Ti 1.5 eV too high. So a change in the barrier for electrons between insulators was no better than predicting none.", "caveats": ["By our own rule, a cell is partly crystallised if its cations' strongest Bragg peak is over half a perfect crystal's. Glassy ones have 0.15 to 0.4 of it, and some lie between.", "The hybrid's gaps of these glasses can miss those of real films by about 2 eV either way. Silica's is 9.9 eV against a measured 8.9 (Afanas'ev and Stesmans, 2000), and MgO's barriers on GaN are 2.3 eV for holes and 0.1 for electrons, against a measured 1.2 and 2.8 (Supardan and colleagues, 2019)."], "quench_ps": 13.8, "partly_crystallised": false, "strongest_bragg_peak_of_the_cations": 0.355, "barriers_ev": {"electrons": 0.722, "holes": 1.843}, "r2scan_gap_at_one_k_point_ev": 1.981, "largest_force_left_ev_angstrom": 0.607, "structure_from_learned_potential": {"lattice_angstrom": [[9.228, 5.328, 0.0], [-9.228, 5.328, 0.0], [0.0, 0.0, 47.884]], "sites_fractional": [["Si", 0.0004, 0.5028, 0.5716], ["Si", 0.1661, 0.8354, 0.5721], ["Si", 0.9969, 0.0009, 0.574], ["Si", 0.1704, 0.3361, 0.5727], ["Si", 0.3357, 0.6733, 0.5722], ["Si", 0.3349, 0.1708, 0.5712], ["Si", 0.5036, 0.507, 0.5713], ["Si", 0.6714, 0.8409, 0.5734], ["Si", 0.4993, 0.0028, 0.5723], ["Si", 0.6653, 0.3349, 0.5714], ["Si", 0.8379, 0.6717, 0.5718], ["Si", 0.8341, 0.172, 0.5717], ["C", 0.1672, 0.6691, 0.5591], ["C", 0.3332, 0.0021, 0.5592], ["C", 0.1661, 0.1677, 0.5599], ["C", 0.335, 0.5051, 0.5594], ["C", 0.5029, 0.8381, 0.5597], ["C", 0.5012, 0.3382, 0.5586], ["C", 0.6707, 0.6728, 0.5596], ["C", 0.8347, 0.0056, 0.5592], ["C", 0.6652, 0.1682, 0.5589], ["C", 0.8329, 0.5015, 0.559], ["C", 0.0021, 0.8377, 0.5589], ["C", 0.0037, 0.3372, 0.5595], ["Si", 0.1666, 0.6669, 0.5197], ["Si", 0.333, 0.0001, 0.5197], ["Si", 0.1659, 0.1663, 0.5201], ["Si", 0.3333, 0.5009, 0.5198], ["Si", 0.5009, 0.8344, 0.52], ["Si", 0.5003, 0.3342, 0.5194], ["Si", 0.6676, 0.6681, 0.5199], ["Si", 0.8335, 0.0008, 0.52], ["Si", 0.6661, 0.1663, 0.5196], ["Si", 0.8331, 0.5002, 0.5196], ["Si", 0.0005, 0.8344, 0.5198], ["Si", 0.001, 0.3339, 0.5198], ["C", 0.1667, 0.5, 0.5067], ["C", 0.3333, 0.8333, 0.5067], ["C", 0.1667, 1.0, 0.5067], ["C", 0.3333, 0.3333, 0.5067], ["C", 0.5, 0.6667, 0.5067], ["C", 0.5, 0.1667, 0.5067], ["C", 0.6667, 0.5, 0.5067], ["C", 0.8333, 0.8333, 0.5067], ["C", 0.6667, 1.0, 0.5067], ["C", 0.8333, 0.3333, 0.5067], ["C", 0.0, 0.6667, 0.5067], ["C", 0.0, 0.1667, 0.5067], ["Si", 0.1667, 0.5, 0.4671], ["Si", 0.3333, 0.8333, 0.4671], ["Si", 0.1667, 1.0, 0.4671], ["Si", 0.3333, 0.3333, 0.4671], ["Si", 0.5, 0.6667, 0.4671], ["Si", 0.5, 0.1667, 0.4671], ["Si", 0.6667, 0.5, 0.4671], ["Si", 0.8333, 0.8333, 0.4671], ["Si", 0.6667, 1.0, 0.4671], ["Si", 0.8333, 0.3333, 0.4671], ["Si", 0.0, 0.6667, 0.4671], ["Si", 0.0, 0.1667, 0.4671], ["C", 0.1667, 0.6667, 0.454], ["C", 0.3333, 0.0, 0.454], ["C", 0.1667, 0.1667, 0.454], ["C", 0.3333, 0.5, 0.454], ["C", 0.5, 0.8333, 0.454], ["C", 0.5, 0.3333, 0.454], ["C", 0.6667, 0.6667, 0.454], ["C", 0.8333, 0.0, 0.454], ["C", 0.6667, 0.1667, 0.454], ["C", 0.8333, 0.5, 0.454], ["C", 0.0, 0.8333, 0.454], ["C", 0.0, 0.3333, 0.454], ["Si", 0.1667, 0.6667, 0.4145], ["Si", 0.3333, 0.0, 0.4145], ["Si", 0.1667, 0.1667, 0.4145], ["Si", 0.3333, 0.5, 0.4145], ["Si", 0.5, 0.8333, 0.4145], ["Si", 0.5, 0.3333, 0.4145], ["Si", 0.6667, 0.6667, 0.4145], ["Si", 0.8333, 0.0, 0.4145], ["Si", 0.6667, 0.1667, 0.4145], ["Si", 0.8333, 0.5, 0.4145], ["Si", 0.0, 0.8333, 0.4145], ["Si", 0.0, 0.3333, 0.4145], ["C", 1.0, 0.5, 0.4015], ["C", 0.1667, 0.8333, 0.4015], ["C", 0.0, 0.0, 0.4015], ["C", 0.1667, 0.3333, 0.4015], ["C", 0.3333, 0.6667, 0.4015], ["C", 0.3333, 0.1667, 0.4015], ["C", 0.5, 0.5, 0.4015], ["C", 0.6667, 0.8333, 0.4015], ["C", 0.5, 1.0, 0.4015], ["C", 0.6667, 0.3333, 0.4015], ["C", 0.8333, 0.6667, 0.4015], ["C", 0.8333, 0.1667, 0.4015], ["Si", 1.0, 0.5, 0.362], ["Si", 0.1667, 0.8333, 0.362], ["Si", 0.0, 0.0, 0.362], ["Si", 0.1667, 0.3333, 0.362], ["Si", 0.3333, 0.6667, 0.362], ["Si", 0.3333, 0.1667, 0.362], ["Si", 0.5, 0.5, 0.362], ["Si", 0.6667, 0.8333, 0.362], ["Si", 0.5, 1.0, 0.362], ["Si", 0.6667, 0.3333, 0.362], ["Si", 0.8333, 0.6667, 0.362], ["Si", 0.8333, 0.1667, 0.362], ["C", 0.1667, 0.6667, 0.3488], ["C", 0.3333, 0.0, 0.3488], ["C", 0.1667, 0.1667, 0.3488], ["C", 0.3333, 0.5, 0.3488], ["C", 0.5, 0.8333, 0.3488], ["C", 0.5, 0.3333, 0.3488], ["C", 0.6667, 0.6667, 0.3488], ["C", 0.8333, 0.0, 0.3488], ["C", 0.6667, 0.1667, 0.3488], ["C", 0.8333, 0.5, 0.3488], ["C", 0.0, 0.8333, 0.3488], ["C", 0.0, 0.3333, 0.3488], ["H", 0.1667, 0.6667, 0.3265], ["H", 0.3333, 0.0, 0.3265], ["H", 0.1667, 0.1667, 0.3265], ["H", 0.3333, 0.5, 0.3265], ["H", 0.5, 0.8333, 0.3265], ["H", 0.5, 0.3333, 0.3265], ["H", 0.6667, 0.6667, 0.3265], ["H", 0.8333, 0.0, 0.3265], ["H", 0.6667, 0.1667, 0.3265], ["H", 0.8333, 0.5, 0.3265], ["H", 0.0, 0.8333, 0.3265], ["H", 0.0, 0.3333, 0.3265], ["Si", 0.9995, 0.5041, 0.0013], ["Si", 0.1625, 0.827, 0.9962], ["Si", 0.9979, 0.0081, 0.9978], ["Si", 0.1658, 0.3366, 0.0007], ["Si", 0.3298, 0.6707, 0.0006], ["Si", 0.3308, 0.1692, 0.9997], ["Si", 0.4988, 0.5078, 0.0029], ["Si", 0.6657, 0.8388, 0.9998], ["Si", 0.5028, 0.0035, 0.9988], ["Si", 0.6661, 0.3386, 0.9995], ["Si", 0.8282, 0.6674, 0.9973], ["Si", 0.8321, 0.1708, 0.0007], ["C", 0.1651, 0.6694, 0.0141], ["C", 0.3315, 0.0005, 0.0103], ["C", 0.1661, 0.1693, 0.0128], ["C", 0.3305, 0.5034, 0.0136], ["C", 0.4987, 0.8365, 0.013], ["C", 0.4985, 0.3365, 0.013], ["C", 0.6661, 0.6724, 0.0132], ["C", 0.8322, 0.0037, 0.0131], ["C", 0.6656, 0.1718, 0.0126], ["C", 0.8309, 0.5024, 0.0127], ["C", 0.999, 0.8374, 0.0102], ["C", 0.9993, 0.3356, 0.0137], ["Si", 0.1664, 0.6678, 0.0527], ["Si", 0.3324, 0.9994, 0.0514], ["Si", 0.1663, 0.1665, 0.0524], ["Si", 0.3324, 0.5006, 0.053], ["Si", 0.4998, 0.834, 0.0524], ["Si", 0.4999, 0.3335, 0.0527], ["Si", 0.6674, 0.6683, 0.0526], ["Si", 0.8333, 0.0002, 0.0524], ["Si", 0.6665, 0.1677, 0.0524], ["Si", 0.8328, 0.5006, 0.0522], ["Si", 1.0, 0.834, 0.0509], ["Si", 0.9999, 0.3336, 0.0529], ["C", 0.1667, 0.5, 0.0656], ["C", 0.3333, 0.8333, 0.0656], ["C", 0.1667, 1.0, 0.0656], ["C", 0.3333, 0.3333, 0.0656], ["C", 0.5, 0.6667, 0.0656], ["C", 0.5, 0.1667, 0.0656], ["C", 0.6667, 0.5, 0.0656], ["C", 0.8333, 0.8333, 0.0656], ["C", 0.6667, 1.0, 0.0656], ["C", 0.8333, 0.3333, 0.0656], ["C", 0.0, 0.6667, 0.0656], ["C", 0.0, 0.1667, 0.0656], ["Si", 0.1667, 0.5, 0.1052], ["Si", 0.3333, 0.8333, 0.1052], ["Si", 0.1667, 1.0, 0.1052], ["Si", 0.3333, 0.3333, 0.1052], ["Si", 0.5, 0.6667, 0.1052], ["Si", 0.5, 0.1667, 0.1052], ["Si", 0.6667, 0.5, 0.1052], ["Si", 0.8333, 0.8333, 0.1052], ["Si", 0.6667, 1.0, 0.1052], ["Si", 0.8333, 0.3333, 0.1052], ["Si", 0.0, 0.6667, 0.1052], ["Si", 0.0, 0.1667, 0.1052], ["C", 0.1667, 0.6667, 0.1183], ["C", 0.3333, 0.0, 0.1183], ["C", 0.1667, 0.1667, 0.1183], ["C", 0.3333, 0.5, 0.1183], ["C", 0.5, 0.8333, 0.1183], ["C", 0.5, 0.3333, 0.1183], ["C", 0.6667, 0.6667, 0.1183], ["C", 0.8333, 0.0, 0.1183], ["C", 0.6667, 0.1667, 0.1183], ["C", 0.8333, 0.5, 0.1183], ["C", 0.0, 0.8333, 0.1183], ["C", 0.0, 0.3333, 0.1183], ["Si", 0.1667, 0.6667, 0.1578], ["Si", 0.3333, 0.0, 0.1578], ["Si", 0.1667, 0.1667, 0.1578], ["Si", 0.3333, 0.5, 0.1578], ["Si", 0.5, 0.8333, 0.1578], ["Si", 0.5, 0.3333, 0.1578], ["Si", 0.6667, 0.6667, 0.1578], ["Si", 0.8333, 0.0, 0.1578], ["Si", 0.6667, 0.1667, 0.1578], ["Si", 0.8333, 0.5, 0.1578], ["Si", 0.0, 0.8333, 0.1578], ["Si", 0.0, 0.3333, 0.1578], ["C", 1.0, 0.5, 0.1708], ["C", 0.1667, 0.8333, 0.1708], ["C", 0.0, 0.0, 0.1708], ["C", 0.1667, 0.3333, 0.1708], ["C", 0.3333, 0.6667, 0.1708], ["C", 0.3333, 0.1667, 0.1708], ["C", 0.5, 0.5, 0.1708], ["C", 0.6667, 0.8333, 0.1708], ["C", 0.5, 1.0, 0.1708], ["C", 0.6667, 0.3333, 0.1708], ["C", 0.8333, 0.6667, 0.1708], ["C", 0.8333, 0.1667, 0.1708], ["Si", 1.0, 0.5, 0.2103], ["Si", 0.1667, 0.8333, 0.2103], ["Si", 0.0, 0.0, 0.2103], ["Si", 0.1667, 0.3333, 0.2103], ["Si", 0.3333, 0.6667, 0.2103], ["Si", 0.3333, 0.1667, 0.2103], ["Si", 0.5, 0.5, 0.2103], ["Si", 0.6667, 0.8333, 0.2103], ["Si", 0.5, 1.0, 0.2103], ["Si", 0.6667, 0.3333, 0.2103], ["Si", 0.8333, 0.6667, 0.2103], ["Si", 0.8333, 0.1667, 0.2103], ["C", 0.1667, 0.6667, 0.2235], ["C", 0.3333, 0.0, 0.2235], ["C", 0.1667, 0.1667, 0.2235], ["C", 0.3333, 0.5, 0.2235], ["C", 0.5, 0.8333, 0.2235], ["C", 0.5, 0.3333, 0.2235], ["C", 0.6667, 0.6667, 0.2235], ["C", 0.8333, 0.0, 0.2235], ["C", 0.6667, 0.1667, 0.2235], ["C", 0.8333, 0.5, 0.2235], ["C", 0.0, 0.8333, 0.2235], ["C", 0.0, 0.3333, 0.2235], ["H", 0.1667, 0.6667, 0.2458], ["H", 0.3333, 0.0, 0.2458], ["H", 0.1667, 0.1667, 0.2458], ["H", 0.3333, 0.5, 0.2458], ["H", 0.5, 0.8333, 0.2458], ["H", 0.5, 0.3333, 0.2458], ["H", 0.6667, 0.6667, 0.2458], ["H", 0.8333, 0.0, 0.2458], ["H", 0.6667, 0.1667, 0.2458], ["H", 0.8333, 0.5, 0.2458], ["H", 0.0, 0.8333, 0.2458], ["H", 0.0, 0.3333, 0.2458], ["O", 0.751, 0.0655, 0.9139], ["O", 0.456, 0.0883, 0.8813], ["Ta", 0.8157, 0.8728, 0.6381], ["O", 0.8176, 0.6998, 0.8283], ["Ta", 0.5588, 0.166, 0.7909], ["O", 0.1304, 0.7026, 0.911], ["O", 0.6461, 0.3412, 0.964], ["O", 0.4327, 0.2954, 0.6537], ["O", 0.8216, 0.011, 0.6627], ["O", 0.0282, 0.3925, 0.9255], ["O", 0.7922, 0.1935, 0.8594], ["Ta", 0.9163, 0.2035, 0.8197], ["O", 0.5441, 0.5169, 0.7835], ["O", 0.4205, 0.8802, 0.9184], ["Ta", 0.7277, 0.7783, 0.8461], ["O", 0.3641, 0.6133, 0.8638], ["O", 0.8594, 0.6815, 0.6057], ["O", 0.9893, 0.8458, 0.6533], ["O", 0.8876, 0.3402, 0.7093], ["Ta", 0.3383, 0.7877, 0.7645], ["O", 0.9983, 0.0412, 0.9642], ["O", 0.0271, 0.1831, 0.7072], ["Ta", 0.4878, 0.1759, 0.6333], ["O", 0.4787, 0.8269, 0.6616], ["O", 0.6807, 0.0627, 0.7039], ["O", 0.3554, 0.1848, 0.6053], ["Ta", 0.9976, 0.7008, 0.6346], ["O", 0.8349, 0.8832, 0.881], ["O", 0.6299, 0.7777, 0.7192], ["Ta", 0.5848, 0.1104, 0.8536], ["O", 0.3347, 0.5085, 0.6561], ["Ba", 0.4363, 0.4027, 0.83], ["Ta", 0.2824, 0.8878, 0.8928], ["Ta", 0.3539, 0.3999, 0.6319], ["O", 0.401, 0.2142, 0.789], ["O", 0.5828, 0.7583, 0.9158], ["Ta", 0.4498, 0.3347, 0.7551], ["O", 0.0793, 0.8956, 0.7995], ["Ta", 0.9972, 0.2227, 0.942], ["O", 0.44, 0.2341, 0.7226], ["Ta", 0.5967, 0.9296, 0.9362], ["O", 0.4757, 0.9874, 0.8235], ["Ta", 0.4195, 0.7803, 0.839], ["O", 0.2547, 0.7983, 0.8571], ["O", 0.9868, 0.502, 0.6061], ["Ba", 0.6905, 0.4074, 0.6992], ["O", 0.0717, 0.9883, 0.7448], ["O", 0.4825, 0.0038, 0.6072], ["O", 0.7392, 0.1616, 0.8015], ["O", 0.4452, 0.9937, 0.7689], ["Ta", 0.5495, 0.8684, 0.7001], ["Ba", 0.0684, 0.3812, 0.7525], ["O", 0.1696, 0.7099, 0.6522], ["O", 0.3208, 0.6674, 0.9666], ["Ta", 0.4941, 0.361, 0.9483], ["O", 0.3624, 0.0042, 0.6519], ["O", 0.5965, 0.5243, 0.7331], ["O", 0.8062, 0.6531, 0.9645], ["O", 0.1591, 0.7971, 0.9628], ["O", 0.6648, 0.8537, 0.9657], ["O", 0.834, 0.1995, 0.6053], ["Ta", 0.8479, 0.3421, 0.6318], ["O", 0.8374, 0.1772, 0.9663], ["O", 0.0173, 0.394, 0.8097], ["O", 0.56, 0.7355, 0.8226], ["O", 0.3943, 0.833, 0.7216], ["O", 0.3123, 0.7309, 0.8041], ["Ta", 0.8825, 0.1895, 0.6896], ["O", 0.0086, 0.5093, 0.9676], ["O", 0.1604, 0.3332, 0.966], ["O", 0.5005, 0.5111, 0.6057], ["O", 0.4689, 0.4196, 0.9125], ["Ba", 0.9528, 0.8332, 0.9281], ["O", 0.6467, 0.3074, 0.7644], ["O", 0.1762, 0.9712, 0.897], ["O", 0.3414, 0.1939, 0.9642], ["Ba", 0.1991, 0.0758, 0.7003], ["O", 0.6825, 0.8514, 0.6071], ["Ta", 0.1598, 0.6019, 0.9402], ["O", 0.1666, 0.8232, 0.6065], ["O", 0.9616, 0.3083, 0.6557], ["O", 0.6985, 0.7053, 0.6541], ["O", 0.8211, 0.9851, 0.8359], ["O", 0.6009, 0.6099, 0.8694], ["Ta", 0.6062, 0.6673, 0.7572], ["O", 0.2921, 0.5602, 0.9181], ["O", 0.5688, 0.9162, 0.864], ["O", 0.148, 0.6765, 0.7578], ["Ta", 0.4547, 0.5916, 0.8979], ["O", 0.8686, 0.5181, 0.6511], ["O", 0.7881, 0.8127, 0.7706], ["Ta", 0.8806, 0.0798, 0.8778], ["O", 0.666, 0.2272, 0.653], ["O", 0.0172, 0.1362, 0.9085], ["Ba", 0.0316, 0.6531, 0.8184], ["O", 0.4365, 0.6807, 0.7603], ["O", 0.5891, 0.26, 0.8303], ["Ta", 0.3476, 0.8233, 0.6354], ["O", 0.5305, 0.0109, 0.9651], ["O", 0.9786, 0.9878, 0.6073], ["O", 0.3418, 0.6965, 0.6063], ["O", 0.0329, 0.2102, 0.8541], ["O", 0.9973, 0.1401, 0.7903], ["O", 0.286, 0.3439, 0.7513], ["Ta", 0.9868, 0.9602, 0.7781], ["O", 0.1913, 0.3407, 0.6069], ["O", 0.4903, 0.5056, 0.9678], ["O", 0.6585, 0.3209, 0.6059]]}, "structure_after_r2scan": {"lattice_angstrom": [[9.228, 5.328, 0.0], [-9.228, 5.328, 0.0], [0.0, 0.0, 47.884]], "sites_fractional": [["Si", 0.9978, 0.4988, 0.572], ["Si", 0.1632, 0.8303, 0.5722], ["Si", 0.9966, 0.9969, 0.5734], ["Si", 0.1685, 0.3322, 0.5731], ["Si", 0.3331, 0.6684, 0.5723], ["Si", 0.3328, 0.1667, 0.5712], ["Si", 0.501, 0.502, 0.5719], ["Si", 0.669, 0.8352, 0.573], ["Si", 0.4968, 0.998, 0.5723], ["Si", 0.6631, 0.3303, 0.5717], ["Si", 0.8342, 0.6676, 0.5721], ["Si", 0.8326, 0.1676, 0.5718], ["C", 0.165, 0.6648, 0.5592], ["C", 0.3309, 0.9981, 0.5594], ["C", 0.1647, 0.1647, 0.5599], ["C", 0.3332, 0.501, 0.5597], ["C", 0.5009, 0.8339, 0.5598], ["C", 0.4996, 0.3344, 0.5589], ["C", 0.6675, 0.6676, 0.5596], ["C", 0.8331, 0.0016, 0.5593], ["C", 0.6638, 0.1643, 0.5591], ["C", 0.8308, 0.4983, 0.5595], ["C", 0.9996, 0.8329, 0.559], ["C", 0.0019, 0.3339, 0.5598], ["Si", 0.1661, 0.666, 0.5198], ["Si", 0.3325, 0.9993, 0.5197], ["Si", 0.1658, 0.1659, 0.5201], ["Si", 0.3331, 0.5002, 0.52], ["Si", 0.5005, 0.8337, 0.52], ["Si", 0.5002, 0.3338, 0.5195], ["Si", 0.667, 0.6669, 0.5199], ["Si", 0.8332, 0.0002, 0.52], ["Si", 0.6657, 0.1656, 0.5197], ["Si", 0.8327, 0.4997, 0.5198], ["Si", 0.0001, 0.8334, 0.5198], ["Si", 0.0009, 0.3335, 0.52], ["C", 0.1667, 0.5, 0.5067], ["C", 0.3333, 0.8333, 0.5067], ["C", 0.1667, 1.0, 0.5067], ["C", 0.3333, 0.3333, 0.5067], ["C", 0.5, 0.6667, 0.5067], ["C", 0.5, 0.1667, 0.5067], ["C", 0.6667, 0.5, 0.5067], ["C", 0.8333, 0.8333, 0.5067], ["C", 0.6667, 1.0, 0.5067], ["C", 0.8333, 0.3333, 0.5067], ["C", 0.0, 0.6667, 0.5067], ["C", 0.0, 0.1667, 0.5067], ["Si", 0.1667, 0.5, 0.4671], ["Si", 0.3333, 0.8333, 0.4671], ["Si", 0.1667, 1.0, 0.4671], ["Si", 0.3333, 0.3333, 0.4671], ["Si", 0.5, 0.6667, 0.4671], ["Si", 0.5, 0.1667, 0.4671], ["Si", 0.6667, 0.5, 0.4671], ["Si", 0.8333, 0.8333, 0.4671], ["Si", 0.6667, 1.0, 0.4671], ["Si", 0.8333, 0.3333, 0.4671], ["Si", 0.0, 0.6667, 0.4671], ["Si", 0.0, 0.1667, 0.4671], ["C", 0.1667, 0.6667, 0.454], ["C", 0.3333, 0.0, 0.454], ["C", 0.1667, 0.1667, 0.454], ["C", 0.3333, 0.5, 0.454], ["C", 0.5, 0.8333, 0.454], ["C", 0.5, 0.3333, 0.454], ["C", 0.6667, 0.6667, 0.454], ["C", 0.8333, 0.0, 0.454], ["C", 0.6667, 0.1667, 0.454], ["C", 0.8333, 0.5, 0.454], ["C", 0.0, 0.8333, 0.454], ["C", 0.0, 0.3333, 0.454], ["Si", 0.1667, 0.6667, 0.4145], ["Si", 0.3333, 0.0, 0.4145], ["Si", 0.1667, 0.1667, 0.4145], ["Si", 0.3333, 0.5, 0.4145], ["Si", 0.5, 0.8333, 0.4145], ["Si", 0.5, 0.3333, 0.4145], ["Si", 0.6667, 0.6667, 0.4145], ["Si", 0.8333, 0.0, 0.4145], ["Si", 0.6667, 0.1667, 0.4145], ["Si", 0.8333, 0.5, 0.4145], ["Si", 0.0, 0.8333, 0.4145], ["Si", 0.0, 0.3333, 0.4145], ["C", 1.0, 0.5, 0.4015], ["C", 0.1667, 0.8333, 0.4015], ["C", 0.0, 0.0, 0.4015], ["C", 0.1667, 0.3333, 0.4015], ["C", 0.3333, 0.6667, 0.4015], ["C", 0.3333, 0.1667, 0.4015], ["C", 0.5, 0.5, 0.4015], ["C", 0.6667, 0.8333, 0.4015], ["C", 0.5, 1.0, 0.4015], ["C", 0.6667, 0.3333, 0.4015], ["C", 0.8333, 0.6667, 0.4015], ["C", 0.8333, 0.1667, 0.4015], ["Si", 1.0, 0.5, 0.362], ["Si", 0.1667, 0.8333, 0.362], ["Si", 0.0, 0.0, 0.362], ["Si", 0.1667, 0.3333, 0.362], ["Si", 0.3333, 0.6667, 0.362], ["Si", 0.3333, 0.1667, 0.362], ["Si", 0.5, 0.5, 0.362], ["Si", 0.6667, 0.8333, 0.362], ["Si", 0.5, 1.0, 0.362], ["Si", 0.6667, 0.3333, 0.362], ["Si", 0.8333, 0.6667, 0.362], ["Si", 0.8333, 0.1667, 0.362], ["C", 0.1667, 0.6667, 0.3488], ["C", 0.3333, 0.0, 0.3488], ["C", 0.1667, 0.1667, 0.3488], ["C", 0.3333, 0.5, 0.3488], ["C", 0.5, 0.8333, 0.3488], ["C", 0.5, 0.3333, 0.3488], ["C", 0.6667, 0.6667, 0.3488], ["C", 0.8333, 0.0, 0.3488], ["C", 0.6667, 0.1667, 0.3488], ["C", 0.8333, 0.5, 0.3488], ["C", 0.0, 0.8333, 0.3488], ["C", 0.0, 0.3333, 0.3488], ["H", 0.1667, 0.6667, 0.3265], ["H", 0.3333, 0.0, 0.3265], ["H", 0.1667, 0.1667, 0.3265], ["H", 0.3333, 0.5, 0.3265], ["H", 0.5, 0.8333, 0.3265], ["H", 0.5, 0.3333, 0.3265], ["H", 0.6667, 0.6667, 0.3265], ["H", 0.8333, 0.0, 0.3265], ["H", 0.6667, 0.1667, 0.3265], ["H", 0.8333, 0.5, 0.3265], ["H", 0.0, 0.8333, 0.3265], ["H", 0.0, 0.3333, 0.3265], ["Si", 0.0028, 0.5031, 0.9999], ["Si", 0.1662, 0.8342, 0.9976], ["Si", 0.998, 0.0015, 0.9992], ["Si", 0.1634, 0.332, 0.0002], ["Si", 0.3292, 0.6655, 0.9998], ["Si", 0.3323, 0.1657, 0.0002], ["Si", 0.4994, 0.5043, 0.0027], ["Si", 0.6654, 0.8317, 0.0011], ["Si", 0.504, 0.9986, 0.9989], ["Si", 0.6694, 0.3345, 0.0005], ["Si", 0.8296, 0.6642, 0.9982], ["Si", 0.8326, 0.1666, 0.001], ["C", 0.1665, 0.6688, 0.0132], ["C", 0.3365, 0.0012, 0.0116], ["C", 0.1666, 0.1667, 0.0126], ["C", 0.3298, 0.4989, 0.0131], ["C", 0.4976, 0.831, 0.013], ["C", 0.5003, 0.3343, 0.0131], ["C", 0.6663, 0.6673, 0.0139], ["C", 0.8321, 0.9998, 0.0134], ["C", 0.6664, 0.1672, 0.0129], ["C", 0.8345, 0.4999, 0.0126], ["C", 0.9981, 0.8342, 0.0117], ["C", 0.9993, 0.3338, 0.0133], ["Si", 0.1665, 0.6673, 0.0522], ["Si", 0.3338, 0.9999, 0.0518], ["Si", 0.1665, 0.1662, 0.0524], ["Si", 0.3321, 0.4998, 0.0527], ["Si", 0.4989, 0.8327, 0.0524], ["Si", 0.5002, 0.3331, 0.0527], ["Si", 0.6672, 0.6672, 0.0528], ["Si", 0.8333, 0.9996, 0.0526], ["Si", 0.6665, 0.1668, 0.0525], ["Si", 0.834, 0.5002, 0.0522], ["Si", 0.9994, 0.8333, 0.0515], ["Si", 0.9999, 0.3336, 0.0526], ["C", 0.1667, 0.5, 0.0656], ["C", 0.3333, 0.8333, 0.0656], ["C", 0.1667, 1.0, 0.0656], ["C", 0.3333, 0.3333, 0.0656], ["C", 0.5, 0.6667, 0.0656], ["C", 0.5, 0.1667, 0.0656], ["C", 0.6667, 0.5, 0.0656], ["C", 0.8333, 0.8333, 0.0656], ["C", 0.6667, 1.0, 0.0656], ["C", 0.8333, 0.3333, 0.0656], ["C", 0.0, 0.6667, 0.0656], ["C", 0.0, 0.1667, 0.0656], ["Si", 0.1667, 0.5, 0.1052], ["Si", 0.3333, 0.8333, 0.1052], ["Si", 0.1667, 1.0, 0.1052], ["Si", 0.3333, 0.3333, 0.1052], ["Si", 0.5, 0.6667, 0.1052], ["Si", 0.5, 0.1667, 0.1052], ["Si", 0.6667, 0.5, 0.1052], ["Si", 0.8333, 0.8333, 0.1052], ["Si", 0.6667, 1.0, 0.1052], ["Si", 0.8333, 0.3333, 0.1052], ["Si", 0.0, 0.6667, 0.1052], ["Si", 0.0, 0.1667, 0.1052], ["C", 0.1667, 0.6667, 0.1183], ["C", 0.3333, 0.0, 0.1183], ["C", 0.1667, 0.1667, 0.1183], ["C", 0.3333, 0.5, 0.1183], ["C", 0.5, 0.8333, 0.1183], ["C", 0.5, 0.3333, 0.1183], ["C", 0.6667, 0.6667, 0.1183], ["C", 0.8333, 0.0, 0.1183], ["C", 0.6667, 0.1667, 0.1183], ["C", 0.8333, 0.5, 0.1183], ["C", 0.0, 0.8333, 0.1183], ["C", 0.0, 0.3333, 0.1183], ["Si", 0.1667, 0.6667, 0.1578], ["Si", 0.3333, 0.0, 0.1578], ["Si", 0.1667, 0.1667, 0.1578], ["Si", 0.3333, 0.5, 0.1578], ["Si", 0.5, 0.8333, 0.1578], ["Si", 0.5, 0.3333, 0.1578], ["Si", 0.6667, 0.6667, 0.1578], ["Si", 0.8333, 0.0, 0.1578], ["Si", 0.6667, 0.1667, 0.1578], ["Si", 0.8333, 0.5, 0.1578], ["Si", 0.0, 0.8333, 0.1578], ["Si", 0.0, 0.3333, 0.1578], ["C", 1.0, 0.5, 0.1708], ["C", 0.1667, 0.8333, 0.1708], ["C", 0.0, 0.0, 0.1708], ["C", 0.1667, 0.3333, 0.1708], ["C", 0.3333, 0.6667, 0.1708], ["C", 0.3333, 0.1667, 0.1708], ["C", 0.5, 0.5, 0.1708], ["C", 0.6667, 0.8333, 0.1708], ["C", 0.5, 1.0, 0.1708], ["C", 0.6667, 0.3333, 0.1708], ["C", 0.8333, 0.6667, 0.1708], ["C", 0.8333, 0.1667, 0.1708], ["Si", 1.0, 0.5, 0.2103], ["Si", 0.1667, 0.8333, 0.2103], ["Si", 0.0, 0.0, 0.2103], ["Si", 0.1667, 0.3333, 0.2103], ["Si", 0.3333, 0.6667, 0.2103], ["Si", 0.3333, 0.1667, 0.2103], ["Si", 0.5, 0.5, 0.2103], ["Si", 0.6667, 0.8333, 0.2103], ["Si", 0.5, 1.0, 0.2103], ["Si", 0.6667, 0.3333, 0.2103], ["Si", 0.8333, 0.6667, 0.2103], ["Si", 0.8333, 0.1667, 0.2103], ["C", 0.1667, 0.6667, 0.2235], ["C", 0.3333, 0.0, 0.2235], ["C", 0.1667, 0.1667, 0.2235], ["C", 0.3333, 0.5, 0.2235], ["C", 0.5, 0.8333, 0.2235], ["C", 0.5, 0.3333, 0.2235], ["C", 0.6667, 0.6667, 0.2235], ["C", 0.8333, 0.0, 0.2235], ["C", 0.6667, 0.1667, 0.2235], ["C", 0.8333, 0.5, 0.2235], ["C", 0.0, 0.8333, 0.2235], ["C", 0.0, 0.3333, 0.2235], ["H", 0.1667, 0.6667, 0.2458], ["H", 0.3333, 0.0, 0.2458], ["H", 0.1667, 0.1667, 0.2458], ["H", 0.3333, 0.5, 0.2458], ["H", 0.5, 0.8333, 0.2458], ["H", 0.5, 0.3333, 0.2458], ["H", 0.6667, 0.6667, 0.2458], ["H", 0.8333, 0.0, 0.2458], ["H", 0.6667, 0.1667, 0.2458], ["H", 0.8333, 0.5, 0.2458], ["H", 0.0, 0.8333, 0.2458], ["H", 0.0, 0.3333, 0.2458], ["O", 0.7854, 0.0424, 0.9175], ["O", 0.4727, 0.044, 0.8758], ["Ta", 0.8203, 0.8643, 0.6359], ["O", 0.8446, 0.6497, 0.8316], ["Ta", 0.5886, 0.1112, 0.7891], ["O", 0.1693, 0.6667, 0.9123], ["O", 0.6549, 0.3317, 0.9652], ["O", 0.4277, 0.2818, 0.654], ["O", 0.8645, 0.0306, 0.6537], ["O", 0.0174, 0.3485, 0.9224], ["O", 0.8215, 0.1471, 0.8599], ["Ta", 0.9475, 0.1561, 0.8178], ["O", 0.5426, 0.4464, 0.7832], ["O", 0.4463, 0.8802, 0.917], ["Ta", 0.7568, 0.7387, 0.8465], ["O", 0.3879, 0.5777, 0.8638], ["O", 0.8465, 0.6754, 0.6066], ["O", 0.9661, 0.8155, 0.6533], ["O", 0.9017, 0.2796, 0.7154], ["Ta", 0.368, 0.7367, 0.7589], ["O", 0.9978, 0.0287, 0.9649], ["O", 0.0694, 0.1643, 0.6999], ["Ta", 0.4811, 0.1635, 0.633], ["O", 0.4696, 0.8153, 0.6608], ["O", 0.7162, 0.9954, 0.701], ["O", 0.3497, 0.1791, 0.6055], ["Ta", 0.9922, 0.6803, 0.634], ["O", 0.859, 0.8508, 0.8815], ["O", 0.6457, 0.7126, 0.7207], ["Ta", 0.6125, 0.0615, 0.8516], ["O", 0.3425, 0.4972, 0.6575], ["Ba", 0.4837, 0.3537, 0.8329], ["Ta", 0.2985, 0.8432, 0.8895], ["Ta", 0.3497, 0.3863, 0.6319], ["O", 0.4254, 0.149, 0.7887], ["O", 0.5854, 0.738, 0.9161], ["Ta", 0.4646, 0.2685, 0.7552], ["O", 0.0841, 0.8445, 0.7934], ["Ta", 0.9824, 0.1783, 0.9413], ["O", 0.4658, 0.1693, 0.7231], ["Ta", 0.609, 0.9153, 0.9376], ["O", 0.4973, 0.9383, 0.8216], ["Ta", 0.4448, 0.7342, 0.8357], ["O", 0.2782, 0.7481, 0.8546], ["O", 0.9807, 0.4965, 0.6068], ["Ba", 0.718, 0.355, 0.7031], ["O", 0.0376, 0.9167, 0.7388], ["O", 0.4788, 0.9956, 0.6074], ["O", 0.7632, 0.1038, 0.8019], ["O", 0.4846, 0.9393, 0.7663], ["Ta", 0.5858, 0.8016, 0.6944], ["Ba", 0.1122, 0.3434, 0.7516], ["O", 0.1618, 0.6977, 0.6529], ["O", 0.3183, 0.6504, 0.9655], ["Ta", 0.504, 0.352, 0.95], ["O", 0.3526, 0.9931, 0.6518], ["O", 0.6054, 0.4571, 0.7336], ["O", 0.8091, 0.6483, 0.9654], ["O", 0.1699, 0.8389, 0.9647], ["O", 0.6629, 0.8324, 0.9669], ["O", 0.8339, 0.191, 0.6057], ["Ta", 0.8386, 0.3277, 0.6321], ["O", 0.835, 0.1626, 0.9666], ["O", 0.0419, 0.347, 0.8079], ["O", 0.5868, 0.6836, 0.8226], ["O", 0.4289, 0.7686, 0.7183], ["O", 0.3457, 0.6853, 0.8004], ["Ta", 0.9075, 0.159, 0.6885], ["O", 0.0212, 0.5081, 0.9658], ["O", 0.1463, 0.3265, 0.9653], ["O", 0.4981, 0.5026, 0.6066], ["O", 0.4989, 0.3976, 0.9127], ["Ba", 0.9845, 0.8111, 0.9304], ["O", 0.6737, 0.2568, 0.7635], ["O", 0.1827, 0.9161, 0.8904], ["O", 0.3437, 0.1874, 0.9648], ["Ba", 0.2196, 0.0369, 0.7008], ["O", 0.6801, 0.8378, 0.6069], ["Ta", 0.1664, 0.5337, 0.9384], ["O", 0.1577, 0.8132, 0.6066], ["O", 0.9485, 0.3057, 0.6591], ["O", 0.6773, 0.7445, 0.6627], ["O", 0.8566, 0.941, 0.8337], ["O", 0.63, 0.5807, 0.8715], ["Ta", 0.6096, 0.602, 0.7566], ["O", 0.3064, 0.4967, 0.9188], ["O", 0.5967, 0.8712, 0.8613], ["O", 0.1751, 0.6409, 0.7553], ["Ta", 0.4786, 0.5664, 0.8979], ["O", 0.8566, 0.5035, 0.6514], ["O", 0.7811, 0.7498, 0.7733], ["Ta", 0.9204, 0.0488, 0.8771], ["O", 0.6573, 0.2086, 0.6528], ["O", 0.0445, 0.1107, 0.9086], ["Ba", 0.0644, 0.6171, 0.8147], ["O", 0.428, 0.594, 0.7575], ["O", 0.6271, 0.2147, 0.8279], ["Ta", 0.3433, 0.8136, 0.6355], ["O", 0.5367, 0.9971, 0.9653], ["O", 0.9784, 0.9795, 0.6068], ["O", 0.3369, 0.6859, 0.6065], ["O", 0.0688, 0.1681, 0.8515], ["O", 0.0169, 0.0943, 0.7866], ["O", 0.2905, 0.2537, 0.7488], ["Ta", 0.9807, 0.9038, 0.7742], ["O", 0.1863, 0.3349, 0.6075], ["O", 0.494, 0.499, 0.9676], ["O", 0.6553, 0.3131, 0.6065]]}, "definitions": "The barrier for holes is the channel's valence edge less the insulator's, and that for electrons is the insulator's conduction edge less the channel's. By our own rule, the glass's valence edge passes over one filled level for every 20 anions, which in oxides usually puts it 0.2 to 0.7 eV under the highest, and with nitrogen can put it further. Its conduction edge passes over up to as many empty levels that are spread over fewer than ten atoms.", "run_times": ["r²SCAN and HSE06 on the channel's crystal (8 atoms): 8 s on 16 vCPUs (Intel Xeon).", "melt, quench and vibrations of the glass with PET-MAD, 6 runs (96 atoms): 2,279 to 2,693 s each on 4 vCPUs (AMD EPYC).", "r²SCAN relaxation of the glass in the DFT code, 6 runs (96 atoms): 522 to 779 s each on 16 vCPUs (AMD EPYC, Intel Xeon).", "levels of the glass in the DFT code, once with HSE06 and twice with dielectric-dependent PBE0, 6 runs (96 atoms): 203 to 395 s each on 16 vCPUs (AMD EPYC).", "melt and quench of the insulator on the channel with PET-MAD, 10 runs (276 atoms): 1,232 to 2,507 s each on 16 vCPUs (AMD EPYC).", "r²SCAN relaxation of the stack in the DFT code, 10 runs (372 atoms): 193 to 545 s each on 16 vCPUs (AMD EPYC, Intel Xeon)."]}